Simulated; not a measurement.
{"formula": "BaMgInSn2", "space_group": "I-4m2", "property": "relaxed structure and formation energy", "method": {"name": "r²SCAN", "program": "dft", "known_error": "On alloys and other crystals with few anions or none in our tests, it missed measured formation enthalpies by 0.05 eV per atom and volumes by 1.5% on average. Its competing phases and elements may have used any of our builds. Put on one zero, their energies agreed within 0.13 meV per atom in nine of ten, but about one magnetic run in fifty ended in another state."}, "notes": ["A learned potential took the relaxation's first steps, and DFT finished it. No distortion of lower symmetry was looked for, except any that an order of spins or orbitals brings, so the crystal may be unstable against one.", "The values with spin–orbit coupling rest on a further run, with no atom moved. All the others leave it out.", "The hull is built from a list of measured and predicted phases of these elements, in the same method. Most of those were relaxed by a learned potential and then loosely by DFT, which in a few left the potential's cell as it was.", "The states at the Fermi level are averaged over about 0.1 eV.", "Our list of phases has no other structure of this formula, so none was compared.", "r²SCAN puts grey tin, the reference for Sn, about 0.1 eV per atom too far below white tin, the metal (against the real difference in Mehl et al., arXiv:2010.07168). So a metal's formation energy can be about 0.1 eV too high for each Sn atom, as our fit to measured intermetallics also finds, with a wide scatter. That changes its energy above the hull only where elemental Sn is a competing phase."], "structure": {"cell": {"a": 4.786, "c": 13.26}, "sites": [["Ba", "2a", 0, 0, 0], ["Mg", "2c", 0, 0.5, 0.25], ["In", "2d", 0, 0.5, 0.75], ["Sn", "4e", 0, 0, 0.384]], "relaxed_in": "r²SCAN", "before_relaxation": {"source": "a calculated one from the Alexandria database", "space_group": "I-4m2", "cell": {"a": 4.81, "c": 13.362}, "sites": [["Ba", "2a", 0, 0, 0], ["Mg", "2c", 0, 0.5, 0.25], ["In", "2d", 0, 0.5, 0.75], ["Sn", "4e", 0, 0, 0.3857]]}}, "values": {"formation_energy_eV_per_atom": -0.502, "energy_above_hull_meV_per_atom": 21, "cohesive_energy_eV_per_atom": 3.04, "band_gap_eV": 0.0, "states_at_fermi_level_per_eV_per_atom": 0.37, "unenhanced_sommerfeld_coefficient_mJ_per_K2_per_mol_of_atoms": 0.87, "density_g_per_cm3": 5.62, "volume_Å3_per_atom": 30.37, "magnetic_order": "none", "formation_energy_with_spin_orbit_eV_per_atom": -0.505, "band_gap_with_spin_orbit_eV": 0.0, "states_at_fermi_level_with_spin_orbit_per_eV_per_atom": 0.37, "dimensions_of_bonding": 3, "is_polar": false, "nearest_neighbours_Å": {"In–Sn": 2.98, "Mg–Sn": 2.98, "Ba–Sn": 3.72}, "neighbours": {"Ba": "8 Sn at 3.72 Å, 4 Mg at 4.09 Å and 4 In at 4.09 Å", "Mg": "4 Sn at 2.98 Å, 4 In at 3.38 Å and 4 Ba at 4.09 Å", "In": "4 Sn at 2.98 Å, 4 Mg at 3.38 Å and 4 Ba at 4.09 Å", "Sn": "2 Mg at 2.98 Å, 2 In at 2.98 Å, 1 Sn at 3.08 Å and 4 Ba at 3.72 Å"}, "lowest_mixture_of_other_formulas": [{"formula": "BaMg4Sn3", "space_group": "P4/mmm", "share_of_atoms": 0.4, "formation_energy_eV_per_atom": -0.464, "structure_is_by_analogy": true}, {"formula": "BaSn2", "space_group": "P-3m1", "share_of_atoms": 0.3, "formation_energy_eV_per_atom": -0.696, "structure_is_from": "the Materials Project"}, {"formula": "BaIn4", "space_group": "I4/mmm", "share_of_atoms": 0.25, "formation_energy_eV_per_atom": -0.513, "structure_is_from": "the Materials Project"}, {"formula": "Sn", "share_of_atoms": 0.05}], "energy_above_that_mixture_meV_per_atom": 21}, "notes_on_the_results": {"notes": ["The formation energy is relative to bcc Ba, hcp Mg, tetragonal In and grey Sn.", "No moments survive from a start with parallel spins."]}, "run_times": {"relaxation_and_ground_state": ["The learned potential PET-MAD, first guess at the structure, which DFT may not use (5 atoms): 10 s on 4 vCPUs (Intel Xeon).", "r²SCAN single point, 4 runs (5 atoms): from 5 s (243 k-points, light settings) to 15 s (576 k-points) on 4 vCPUs (AMD EPYC), summing to 37 s.", "r²SCAN relaxation (5 atoms, 243 k-points, 5 steps): 17 s on 4 vCPUs (AMD EPYC).", "r²SCAN single point with band energies (5 atoms, 288 k-points, bands at 153 k-points): 16 s on 4 vCPUs (AMD EPYC).", "r²SCAN single point with density of states (5 atoms, 147 k-points, 1,176-point k-mesh for the density of states): 15 s on 4 vCPUs (AMD EPYC).", "r²SCAN+SOC single point with density of states (5 atoms, 147 k-points, 1,176-point k-mesh for the density of states): 16 s on 16 vCPUs (AMD EPYC).", "Together these used 11 vCPU-minutes."]}}